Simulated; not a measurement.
{"formula": "CsRb2Tl3F6", "space_group": "C2/m", "property": "spin–orbit splittings at the band edges", "method": {"name": "r²SCAN with spin–orbit coupling", "program": "dft", "known_error": "In our tests on 11 semiconductors with no atom heavier than tellurium, r²SCAN's split-off energies were typically 5% under the measured ones (in Carrier and Wei, arXiv:cond-mat/0403409), while its gaps are usually too narrow, and its spin splittings have had only one test against measurement (Sakano et al., arXiv:1205.3005)."}, "notes": ["The bands, and so the gap, were made self-consistent with spin–orbit coupling, with no atom moved.", "The crystal has an inversion, which with time reversal keeps every level twofold, so no band's spins are split.", "Coordinates of k are in the reciprocal axes of the conventional cell.", "The remaining notes are on the crystal's structure and ground state.", "Without spin–orbit coupling, the gap in r²SCAN of a halide of Tl or Pb is typically about 10% too narrow.", "With spin–orbit coupling a gap in r²SCAN is usually too narrow, so it needn't be nearer the real one than the gap without."], "values": {"r²SCAN_gap_without_the_coupling_eV": 3.83, "r²SCAN_gap_with_the_coupling_eV": 3.68, "valence_top_at": "zone-boundary point k = (0.5, 0.5, −0.5)", "conduction_bottom_at": "zone-boundary point k = (1, 0, −0.5)", "valence_spin_splitting_meV": 0, "valence_spin_splitting_coefficient_α_eV_Å": 0, "conduction_spin_splitting_meV": 0, "conduction_spin_splitting_coefficient_α_eV_Å": 0}, "structure": {"cell": {"a": 17.598, "b": 3.985, "c": 8.035, "beta": 103.01}, "sites": [["Cs", "2a", 0, 0, 0], ["Rb", "4i", 0.332, 0, 0.6539], ["Tl", "2c", 0, 0, 0.5], ["Tl", "4i", 0.3294, 0, 0.1661], ["F", "4i", 0.1701, 0, 0.6001], ["F", "4i", 0.1806, 0, 0.1083], ["F", "4i", 0.4913, 0, 0.7302]], "relaxed_in": "r²SCAN", "starting_structure": "a calculated one from the Alexandria database"}, "ground_state": {"method": "r²SCAN", "program": "dft", "energy_above_hull_meV_per_atom": 34, "magnetic_order": "none"}, "notes_on_the_results": {"notes": ["Without the coupling, neither edge is a threefold level that lies clear of the other bands, so no split-off energy is given."]}, "run_times": {"this_property": ["r²SCAN+SOC single point with band energies (12 atoms, 36 k-points, with a search for the band edges over many further k-points): 15 s on 16 vCPUs (Intel Xeon)."]}}